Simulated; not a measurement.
{"formula": "Rb2GaSb2", "space_group": "Pnma", "property": "relaxed structure and formation energy", "method": {"name": "r²SCAN+rVV10", "program": "dft"}, "notes": ["A learned potential took the relaxation's first steps, and DFT finished it. No distortion of lower symmetry was looked for, except any that an order of spins or orbitals brings, so the crystal may be unstable against one.", "The values with spin–orbit coupling rest on a further run, with no atom moved. All the others leave it out.", "The hull is built from a list of measured and predicted phases of these elements, in the same method. Most of those were relaxed by a learned potential and then loosely by DFT, which in a few left the potential's cell as it was.", "A label such as Rb1 counts that element's sites, in the structure's order.", "The formation energy is relative to bcc Rb, α-Ga and rhombohedral Sb.", "Our list of phases has no other structure of this formula, so none was compared.", "Without spin–orbit coupling, a narrow gap in r²SCAN+rVV10 of a compound of Sb, Te, Hg or Tl can be too wide as well as too narrow."], "values": {"formation_energy_eV_per_atom": -0.537, "energy_above_hull_meV_per_atom": 0, "cohesive_energy_eV_per_atom": 2.59, "band_gap_eV": 1.13, "gap_is_direct": false, "least_direct_gap_eV": 1.14, "density_g_per_cm3": 4.22, "volume_Å3_per_atom": 38.09, "magnetic_order": "none", "formation_energy_with_spin_orbit_eV_per_atom": -0.538, "band_gap_with_spin_orbit_eV": 1.13, "least_direct_gap_with_spin_orbit_eV": 1.14, "dimensions_of_bonding": 3, "is_polar": false, "nearest_neighbours_Å": {"Ga–Sb": 2.57, "Rb–Sb": 3.59}, "neighbours": {"Rb1": "7 Sb at 3.80 to 4.54 Å, 3 Ga (1 at 3.85, 1 at 3.98 and 1 at 4.37 Å) and 4 Rb at 4.03 to 4.63 Å", "Rb2": "6 Sb at 3.59 to 4.00 Å, 3 Ga (2 at 3.70 and 1 at 3.89 Å) and 2 Rb at 4.03 and 4.12 Å [1 more Sb at 4.56 Å]", "Ga1": "3 Sb at 2.57 Å, 4 Rb (2 at 3.70 and 2 at 3.85 Å) and 1 Ga at 3.85 Å", "Ga2": "3 Sb (1 at 2.59, 1 at 2.61 and 1 at 2.65 Å), 6 Rb (2 at 3.70, 2 at 3.89 and 2 at 3.98 Å) and 1 Ga at 3.85 Å", "Sb1 and Sb4": "2 Ga at 2.57 to 2.65 Å (95 to 114° apart) and 6 Rb at 3.59 to 4.11 Å [more Rb from 4.54 Å]", "Sb2 and Sb3": "1 Ga at 2.57 to 2.59 Å, 1 Sb at 2.84 Å (Ga–Sb–Sb 99 to 104°) and 6 Rb at 3.63 to 4.05 Å [more Rb from 4.56 Å]"}, "lowest_mixture_of_other_formulas": [{"formula": "RbSb", "space_group": "P2_1/c", "share_of_atoms": 0.4, "formation_energy_eV_per_atom": -0.569, "structure_is_from": "the Materials Project"}, {"formula": "Rb2Ga3Sb3", "space_group": "Pnma", "share_of_atoms": 0.32, "formation_energy_eV_per_atom": -0.386, "structure_is_by_analogy": true}, {"formula": "Rb3Ga2Sb2", "space_group": "Immm", "share_of_atoms": 0.28, "formation_energy_eV_per_atom": -0.483, "structure_is_from": "Alexandria"}], "energy_above_that_mixture_meV_per_atom": -50}, "measured": ["Measured at an unlisted temperature: a = 15.408 Å, b = 10.776 Å and c = 9.302 Å (Cordier and Ochmann, Zeitschrift für Kristallographie 195, 125, 1991; COD 8104495). The relaxed volume is 1.3% smaller. In the measured cell, the relaxed fractional coordinates put every atom within 0.05 Å of its measured place.", "Measured: volume 38.61 Å³/atom (diffraction)."], "structure": {"cell": {"a": 15.417, "b": 10.709, "c": 9.229}, "sites": [["Rb", "8d", 0.0192, 0.0337, 0.2205], ["Rb", "8d", 0.2278, 0.5345, 0.6102], ["Ga", "4c", 0.0921, 0.25, 0.6037], ["Ga", "4c", 0.3182, 0.25, 0.7797], ["Sb", "4c", 0.1537, 0.25, 0.8623], ["Sb", "4c", 0.1936, 0.25, 0.3833], ["Sb", "4c", 0.3619, 0.25, 0.5087], ["Sb", "4c", 0.434, 0.25, 0.986]], "relaxed_in": "r²SCAN+rVV10", "before_relaxation": {"source": "a measured one from the Crystallography Open Database", "space_group": "Pnma", "cell": {"a": 15.408, "b": 10.776, "c": 9.302}, "sites": [["Rb", "8d", 0.018, 0.0358, 0.2208], ["Rb", "8d", 0.2294, 0.5359, 0.6065], ["Ga", "4c", 0.093, 0.25, 0.5994], ["Ga", "4c", 0.3192, 0.25, 0.7777], ["Sb", "4c", 0.1546, 0.25, 0.8579], ["Sb", "4c", 0.1954, 0.25, 0.3834], ["Sb", "4c", 0.3635, 0.25, 0.5097], ["Sb", "4c", 0.4337, 0.25, 0.9843]]}}, "notes_on_the_results": {"notes": ["The relaxed crystal is itself among the listed phases, one from the Materials Project, and the Materials Project or the COD lists a sample in its space group.", "No moments survive from a start with parallel spins.", "The band gap is indirect, from a point near k = (0, 0, 0.36) to a point near k = (0, 0, 0.17). At their nearest, the two edges' k-points lie 0.13 Å⁻¹ apart. The least direct gap lies at a point near k = (0, 0, 0.22). Here k is in the reciprocal axes of the conventional cell."], "on_the_method": {"known_error": "On compounds with a large volume per atom in our tests, it missed measured formation enthalpies by 0.06 eV per atom and volumes by 1.7% on average. Its competing phases and elements may have used any of our builds. Put on one zero, their energies agreed within 0.13 meV per atom in nine of ten, but about one magnetic run in fifty ended in another state."}}, "run_times": {"relaxation_and_ground_state": ["The learned potential PET-MAD, first guess at the structure, which DFT may not use (40 atoms): 19 s on 4 vCPUs (AMD EPYC).", "r²SCAN+rVV10 single point, 2 runs (40 atoms, 8 k-points): 9 s and 22 s (spin-polarised) on 16 vCPUs (AMD EPYC).", "r²SCAN+rVV10 relaxation, 2 runs (40 atoms): 36 s (8 k-points, 8 steps) and 37 s (36 k-points, 2 steps) on 16 vCPUs (AMD EPYC).", "r²SCAN+rVV10 single point with band energies, 2 runs (40 atoms, 8 k-points): 26 s (bands at 18 k-points) and 39 s (bands at 34 k-points) on 16 vCPUs (AMD EPYC).", "r²SCAN+rVV10+SOC single point with band energies (40 atoms, 8 k-points, bands at 16 k-points): 1.7 min on 16 vCPUs (AMD EPYC).", "Together these used 74 vCPU-minutes."]}}